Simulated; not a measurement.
{"formula": "C3H11IN2", "space_group": "P2_1/c", "property": "Bader charges", "method": {"name": "r²SCAN+rVV10, with Bader's analysis of the density", "program": "our DFT code", "known_error": "In our tests on over 100 crystals, our DFT code's and VASP's mean charges of an element differed by 0.01 e in the median, and by about 0.3 e at most, in perchlorates, where our DFT code's match a calculation with all the electrons."}, "notes": ["Sites are numbered by element in the order of the structure's list, and are given only where an element's atoms differ by 0.05 e or more.", "A Bader charge is not an oxidation state: in a salt it's usually smaller, and in an alloy it also counts how the atoms share the space.", "Our own script averages the atoms' charges, and gives any maximum of the density on a bond between two like atoms of a non-metal or metalloid to those atoms.", "The values leave out spin–orbit coupling.", "The remaining notes are on the crystal's structure and ground state.", "In a crystal of molecules, the gap in r²SCAN+rVV10 was typically 35 to 45% narrower than by G₀W₀ in our tests.", "With spin–orbit coupling a gap in r²SCAN+rVV10 is usually too narrow, so it needn't be nearer the real one than the gap without."], "structure": {"cell": {"a": 4.805, "b": 10.116, "c": 14.264, "beta": 104.49}, "sites": [["C", "4e", 0.0075, 0.1768, 0.1527], ["C", "4e", 0.1681, 0.2012, 0.6339], ["C", "4e", 0.1679, 0.0518, 0.1393], ["H", "4e", 0.02, 0.6796, 0.2733], ["H", "4e", 0.0268, 0.5704, 0.7861], ["H", "4e", 0.1064, -0.003, 0.6265], ["H", "4e", 0.1176, 0.6485, 0.6489], ["H", "4e", 0.1846, 0.0695, 0.8747], ["H", "4e", 0.1952, 0.5824, 0.9087], ["H", "4e", 0.1894, 0.0467, 0.0644], ["H", "4e", 0.2064, 0.6758, 0.3977], ["H", "4e", 0.2076, 0.2033, 0.5618], ["H", "4e", 0.3737, 0.1926, 0.688], ["H", "4e", 0.3853, 0.0551, 0.1871], ["N", "4e", 0, 0.5803, 0.8586], ["N", "4e", 0.0222, 0.5645, 0.6659], ["I", "4e", 0.4599, 0.6747, 0.0943]], "relaxed_in": "r²SCAN+rVV10", "starting_structure": "a measured one from the Crystallography Open Database"}, "values": {"mean_charges_e": {"C": 0.22, "H": 0.21, "N": -1.15, "I": -0.71}, "charges_of_unlike_sites_e": {"C1": 0.01, "C2": 0.29, "C3": 0.36, "H1": 0.02, "H2": 0.52, "H3": 0.45, "H4": 0.4, "H5": 0.38, "H6": 0.45, "H7": -0.01, "H8": 0.01, "H9": 0.07, "H10": 0.04, "H11": 0.02}, "mean_basin_volumes_Å3": {"C": 8.0, "H": 5.6, "N": 14.1, "I": 53.0}}, "ground_state": {"method": "r²SCAN+rVV10", "program": "our DFT code", "energy_above_hull_meV_per_atom": 58, "magnetic_order": "none"}, "notes_on_the_results": {"notes": ["The remaining notes are on the crystal's structure and ground state.", "Its volume ends 6% smaller than in the measured structure from which it began. The calculation leaves out thermal and zero-point expansion."]}, "run_times": {"this_property": ["Our DFT code, r²SCAN+rVV10 single point with Bader charges (68 atoms, 56 k-points): 30 s on 16 vCPUs (Intel Xeon)."]}}